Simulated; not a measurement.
{"formula": "LiCl", "space_group": "Fm-3m", "property": "lattice thermal conductivity", "of": {"temperature_K": 300}, "method": {"name": "the phonons' Boltzmann equation with three-phonon, four-phonon and isotope scattering, and wave-like tunnelling between branches, on forces from r²SCAN", "program": "The DFT code, phono3py 4.13 and FourPhonon 1.3, with our own scripts for the force constants", "known_error": "In our tests near 300 K, some in PBEsol, crystals that were too anharmonic for this method or had imaginary modes came out at 0.3 to 4 times the measured value."}, "notes": ["Wavevectors q are in the reciprocal axes of the conventional cell.", "The remaining notes are on the crystal's structure and ground state.", "The gap of a halide in r²SCAN is typically 25 to 35% too narrow, by our tests."], "caution": "Some of these results are doubtful; see the notes after them.", "values": {"conductivity_W_per_m_K": null}, "structure": {"cell": {"a": 5.113}, "sites": [["Li", "4a", 0, 0, 0], ["Cl", "4b", 0.5, 0.5, 0.5]], "relaxed_in": "r²SCAN", "starting_structure": "a measured one from the Crystallography Open Database"}, "ground_state": {"method": "r²SCAN", "program": "dft", "energy_above_hull_meV_per_atom": 0, "magnetic_order": "none"}, "notes_on_the_results": {"notes": ["The conductivity isn't settled, since at 300 K the calculated widths of its phonons are on average 20.4% of their frequencies, counting none as over 100%, and we trust this perturbation theory only up to 8%. Without four-phonon scattering, whose calculated rates are unsure once they are so high, the mean width would be 6.1%. The fitted force constants give no imaginary phonon.", "The solution itself came to 3.51 W/(m K), as a mean over directions. That and the figures below may be far off, and count as no values. In our tests, crystals that were too anharmonic mostly came out at 0.4 to 0.9 times their measured conductivities, but CuI at 4 times. The force constants were fitted to the forces in 72 randomly displaced supercells, with Born charges found by perturbation theory with r²SCAN.", "The heat capacity is 2.29 MJ/(m³ K). In displacements as large as classical thermal motion's, the cubic forces are 24% of the harmonic ones. The strongest bonds set that figure, which says little of a loosely held atom. Over all the modes, most of which carry little heat, the phonons' widths are on average 20.4% of their frequencies, and would be 6.1% without four-phonon scattering. Four-phonon collisions make 24% of the scattering of those that carry the heat.", "Half of the heat is carried by phonons below 103 cm⁻¹, and nine tenths below 168, in a spectrum that reaches 401. Half is carried by free paths of over 7.7 nm, in modes that hold 3.2% of the heat capacity. Half is carried by phonons that are faster than 3.1 km/s, and half by those that live longer than 3.0 ps. These medians follow whichever modes still carry the heat, so more scattering can raise them.", "By frequency, 20% of the heat is carried below 40 cm⁻¹, and from there, in steps of 20 cm⁻¹, the shares are 10, 10, 9, 12, 13, 14, 6 and 2%, with 5% above 200. By branch, counted from the lowest at each wavevector, they are 17, 51, 27, 0, 0 and 4%.", "These are the 8 modes with the largest shares of the heat on this mesh of 9,261 wavevectors, each with its number of equivalent wavevectors, its frequency, speed and lifetime, and their joint share: branch 3 at q = (1/21, 1/21, 1/21), ×8, 31 cm⁻¹, 5.8 km/s, 28 ps, 5.5%; branch 2 at q = (2/21, 0, 0), ×6, 22 cm⁻¹, 3.5 km/s, 52 ps, 2.7%; branch 1 at q = (2/21, 0, 0), ×6, 22 cm⁻¹, 3.5 km/s, 52 ps, 2.7%; branch 2 at q = (2/21, 2/21, 0), ×12, 32 cm⁻¹, 3.6 km/s, 28 ps, 2.4%; branch 2 at q = (4/21, 2/21, 0), ×24, 49 cm⁻¹, 3.4 km/s, 14 ps, 1.9%; branch 2 at q = (1/7, 1/21, 1/21), ×24, 36 cm⁻¹, 3.3 km/s, 13 ps, 1.9%; branch 3 at q = (2/21, 2/21, 0), ×12, 49 cm⁻¹, 5.5 km/s, 7.8 ps, 1.6%; branch 3 at q = (1/7, 1/21, 1/21), ×24, 57 cm⁻¹, 5.4 km/s, 3.6 ps, 1.3%. The modes nearest Γ also stand for the longer waves that the mesh misses, so their shares, and those of the lowest frequencies, depend on the mesh. The four-phonon rates are sampled at random, so the lifetime and share of a mode that is scattered mostly that way can be far off.", "It would be 36% higher without four-phonon scattering, 3% higher with one isotope of each element, and the same by relaxation times. Tunnelling between modes gives 7% of it, or 0.24 W/(m K), which is left out of the shares of the heat above. Our own correction for the longest sound waves, which phono3py's mesh samples poorly, gives 6% of the conductivity. In grains of 100 nm, whose walls scatter every phonon, it is 2.92 W/(m K), or 83% as much. That includes 0.24 W/(m K) of tunnelling, which was calculated again with the walls' scattering added to the modes' widths. Of the heat in those grains, tunnelling aside, half is carried below 117 cm⁻¹ and nine tenths below 173, and the lowest three branches carry 94%. Tunnelling isn't calculated again for the mean values without four-phonon scattering and with one isotope of each element, but is held at 0.24 W/(m K).", "By the fitted force constants, the lowest optical mode at Γ is 193 cm⁻¹, with 84% of its kinetic energy on Li and 16% on Cl; and the lowest mode of the waves that double the cell, at L, is 114 cm⁻¹, moving the atoms mostly across the wavevector, with 100% of its kinetic energy on Cl. A mode can be low because its atoms are heavy, so these shares needn't show which atom is held most loosely.", "At 300 K its phonons are strongly damped. Heat then also shifts their frequencies, which is left out, and can change the value by a third or more.", "A separate calculation of its harmonic spectrum, by frozen waves, found no imaginary mode at its own wavevectors."]}, "run_times": {"this_property": ["Drawing of randomly displaced supercells: 1 s on 4 vCPUs (AMD EPYC).", "r²SCAN single point, 75 runs: from 3 s (24 atoms, 2×2×2 k-mesh) to 20 s (30 atoms, 18 k-points) on 4 vCPUs, summing to 8.4 min.", "r²SCAN single point (32 atoms, 2×2×2 k-mesh): 2 s on one H100 GPU.", "r²SCAN DFPT permittivity and Born charges with their ground state (2 atoms, 7×7×7 k-mesh, further k-points of its own for the field's response): 5 s on 4 vCPUs (Intel Xeon 6975P-C).", "phono3py and FourPhonon, phonon Boltzmann transport with three-phonon scattering and randomly sampled four-phonon processes, after a fit of force constants to given forces (2 atoms, 9,261 three-phonon q-points): 3.0 min on 16 vCPUs (AMD EPYC).", "Together these used 81 vCPU-minutes and 2 s of an H100."]}}